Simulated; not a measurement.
{"formula": "PbAlSbO6", "space_group": "P-31c", "property": "band gap", "method": {"name": "HSE06, without phonons or spin–orbit coupling, but for the values that name the coupling", "program": "dft", "known_error": "In our tests on 31 oxides and halides of Zn, Cd, Ga, In, Ge, Sn or Sb, HSE06's gap was nearly always narrower than the measured one, by 0.55 eV on average."}, "notes": ["HSE06's band edges were sought on its k-mesh, at points where the ground state's bands lie at or near their edges, and where its own levels pointed to a narrower gap. So a place that symmetry doesn't fix is usually taken from those bands, and is only rough.", "The change that spin–orbit coupling makes to the gap is from HSE06 made self-consistent with it.", "Coordinates of k are in the reciprocal axes of the conventional cell."], "structure": {"cell": {"a": 5.077, "c": 9.149}, "sites": [["Pb", "2b", 0, 0, 0], ["Al", "2c", "1/3", "2/3", 0.25], ["Sb", "2d", "2/3", "1/3", 0.25], ["O", "12i", 0.0111, 0.3634, 0.1358]], "relaxed_in": "r²SCAN", "starting_structure": "a calculated one from the Alexandria database"}, "values": {"band_gap_eV": 1.93, "gap_type": "indirect", "valence_top_at": "near k = (0.2, 0, 0)", "conduction_bottom_at": "Γ", "least_direct_gap_eV": 2.01, "least_direct_gap_at": "Γ", "band_gap_with_spin_orbit_eV": 1.96, "least_direct_gap_with_spin_orbit_eV": 2.04}, "ground_state": {"method": "r²SCAN", "program": "dft", "energy_above_hull_meV_per_atom": 17, "band_gap_eV": 0.93, "band_gap_with_spin_orbit_eV": 0.95, "magnetic_order": "none"}, "notes_on_the_results": {"notes": ["At their nearest, the two edges' k-points lie 0.29 Å⁻¹ apart."]}, "run_times": {"this_property": ["HSE06 single point with band energies, 2 runs (18 atoms): 25 s (32 k-points, bands at 2 k-points) and 41 s (75 k-points, bands at 5 k-points) on 16 vCPUs (Intel Xeon).", "HSE06+SOC single point with band energies (18 atoms, 32 k-points, bands at 2 k-points): 3.4 min on 16 vCPUs (Intel Xeon).", "Together these used 71 vCPU-minutes."]}}